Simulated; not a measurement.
{"formula": "TiNb3Ir4", "space_group": "P4/mmm", "property": "electron–phonon coupling and superconductivity", "method": {"name": "Harmonic phonons and their coupling to the electrons by linear response in PBEsol, with spin–orbit coupling, and then the isotropic Eliashberg equations, with an assumed μ* of 0.13, the conventional value (arXiv:cond-mat/9604124), which we take at the phonons' root mean square energy", "program": "dft", "known_error": "In our tests on 11 heavy superconductors it gave 0.4 to 3.4 times the measured transition temperatures, and typically 0.8 times."}, "notes": ["The mesh of phonons stands for a supercell 14 Å wide. The electrons' smearing of 0.4 eV, with which the phonons were calculated, can hide a weak charge-density wave. For the sums over the Fermi surface, the phonons and their coupling were interpolated onto a much denser mesh.", "Our own script gets the gap at 0 K, which is Δ and not 2Δ, from the isotropic transition by Mitrović's fit, the coherence length from that gap, and the penetration depth from λ and the plasma energy, as means over directions for a crystal without defects.", "It's in PBEsol since we don't run r²SCAN's linear response with spin–orbit coupling."], "caution": "Some of these results are doubtful; see the notes after them.", "structure": {"cell": {"a": 2.889, "c": 14.958}, "sites": [["Ti", "1a", 0, 0, 0], ["Nb", "1b", 0, 0, 0.5], ["Nb", "2g", 0, 0, 0.2437], ["Ir", "2h", 0.5, 0.5, 0.1104], ["Ir", "2h", 0.5, 0.5, 0.3723]], "relaxed_in": "r²SCAN", "starting_structure": "a calculated one from the Alexandria database"}, "values": {"electron_phonon_coupling_lambda": 0.97, "lambda_by_the_element_that_moves": {"Ti": 0.06, "Nb": 0.37, "Ir": 0.54}, "three_lowest_branches_share_of_lambda_percent": 51, "most_strongly_coupled_share_of_the_zone_that_gives_half_of_lambda_percent": 24, "superconducting_temperature_K": 5.9, "superconducting_temperature_at_other_mu_star_K": {"0.10": 7.2, "0.16": 4.7}, "superconducting_temperature_anisotropic_K": 6.7, "superconducting_temperature_by_mcmillans_formula_K": 6.3, "superconducting_temperature_by_allen_and_dynes_formula_K": 6.7, "superconducting_gap_meV": 0.96, "gap_spread_percent": 82, "london_penetration_depth_nm": 48, "coherence_length_nm": 55, "sommerfeld_coefficient_with_phonon_enhancement_mJ_per_K2_per_mol_of_formula_units": 29, "states_of_both_spins_at_fermi_level_per_eV_per_atom": 0.78, "plasma_energy_eV": 5.7, "root_mean_square_fermi_speed_1e6_m_per_s": 0.5, "coupling_weighted_logarithmic_mean_phonon_energy_meV": 9.7, "coupling_weighted_root_mean_square_phonon_energy_meV": 14, "lambda_times_mean_square_phonon_energy_meV2": 200, "phonon_energy_below_which_half_of_lambda_lies_meV": 11, "highest_phonon_energy_meV": 47}, "ground_state": {"method": "r²SCAN", "program": "dft", "energy_above_hull_meV_per_atom": 5, "magnetic_order": "none"}, "notes_on_the_results": {"notes": ["A separate calculation in r²SCAN, without spin–orbit coupling, found an imaginary harmonic phonon, of 6.1i meV. So the crystal may distort, or its softest phonons may depend much on the method or the meshes, and these values may be well off.", "The values aren't for the structure given, but for the one to which it relaxes again in PBEsol without spin–orbit coupling, where its volume is 1.8% smaller.", "The anisotropic transition temperature is from equations that let the gap vary over the Fermi surface, and follow the density of states away from the Fermi level. At a quarter of that temperature, the middle 90% of the states at the Fermi level have gaps of 0.56 to 1.42 meV, a spread of 82% of their mean.", "With an eighth of the points on the mesh for the Fermi surface, λ comes out within 1%, and the transition within 0.1 K. The full mesh's density of states is within 3% of the converged one. There were 2 runs, in which the phonons' mesh, the k-points and the Fermi surface's mesh stood for supercells of the following widths. At 11, 34 and 92 Å, the softest phonons depended much on their interpolation, and λ was 0.93. The run at 14, 29 and 115 Å gave this result. At q = (0, 0, 0.5), q = (0.5, 0, 0.5) and q = (0.5, 0.5, 0.5) in the reciprocal axes of the cell that is given, where a distortion would double the primitive cell, the phonons are merely interpolated, so an instability there could be missed. Correcting the interpolated phonons on a finer mesh of k-points moves λ by an estimated 29%, so it is rougher than usual."]}, "run_times": {"this_property": ["PBEsol single point, 2 runs (8 atoms): 7 s (64 k-points) and 19 s (864 k-points) on 4 vCPUs (Intel Xeon).", "PBEsol relaxation (8 atoms, 324 k-points, 6 steps): 22 s on 4 vCPUs (Intel Xeon).", "PBEsol relaxation (8 atoms, 864 k-points, 5 steps): 11 s on 16 vCPUs (Intel Xeon).", "PBEsol+SOC DFPT electron–phonon coupling with its ground state, Boltzmann resistivity and Eliashberg equations, 2 runs (8 atoms): 52 min (200 k-points, 25-point q-mesh, 12,800-point fine k- and q-mesh) and 70 min (432 k-points, 16-point q-mesh, 8,192-point fine k- and q-mesh) on 60 vCPUs (Intel Xeon).", "Together these used 123 vCPU-hours."]}}